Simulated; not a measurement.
{"formula": "Cr2Al", "space_group": "I4/mmm", "property": "surface energy and work function", "of": {"face": "(1 1 0)", "termination": "Cr2Al, with Cr2Al at 2.13 Å beneath it as cut"}, "method": {"name": "r²SCAN on a slab", "program": "dft", "known_error": "In our r²SCAN tests on four faces of Fe and Ni, work functions were 0.25 to 1.0 eV too low, and Fe's mean surface energy matched measurement; other magnets' are untested."}, "notes": ["The slab was started in the crystal's magnetic order, and no other was tried at the face.", "The surface stress is rough: in our test on one face of a metal, it went from 0.8 to 1.9 N/m with the mesh and the thickness.", "The moments are sizes, for each element's outermost atoms, however deep those lie. Each is within a sphere whose radius is about 0.4 of its atom's shortest bond, so a change in that bond at the face changes the value by that alone.", "The cut breaks 31.8 Cr–Cr (2.51 to 3.01 Å), 21.2 Cr–Al (2.63 Å) and 10.6 Al–Al (3.01 Å) bonds per nm², for the two new faces together.", "The slab is bare and stoichiometric. A learned potential (PET-OMat) chose its cut and starting positions, from which r²SCAN relaxed it. A reconstruction may have been missed, and no other thickness was tried.", "The remaining notes are on the crystal's structure and ground state.", "r²SCAN puts the magnetic metals Cr, Fe and Co too low in energy beside many of their compounds, so one that has been made can seem unstable, most of all where that element is among its competing phases.", "r²SCAN can give a metal moments that are too large, or that the real one lacks, and can choose the wrong order."], "values": {"surface_energy_J_per_m2": 2.02, "work_function_eV": 4.79, "tensile_surface_stress_averaged_over_directions_N_per_m": -0.9, "outer_atoms_move_out_from_slab_middle_A": {"Cr": 0.02, "Al": 0.1}, "moment_within_spheres_of_topmost_atoms_μB": {"Cr": 3.08}, "their_moment_within_spheres_in_the_crystal_μB": {"Cr": 2.38}}, "structure": {"cell": {"a": 3.01, "c": 8.852}, "sites": [["Cr", "4e", 0, 0, 0.3253], ["Al", "2a", 0, 0, 0]], "relaxed_in": "r²SCAN", "starting_structure": "a calculated one from the Materials Project", "slab": {"atoms": 30, "thickness_A": 10.6, "surface_cell": {"a": 4.26, "b": 8.85, "gamma": 90.0}}}, "ground_state": {"method": "r²SCAN", "program": "dft", "energy_above_hull_meV_per_atom": 15, "magnetic_order": "antiferromagnetic"}, "run_times": {"this_property": ["The learned potential PET-OMat, first guess at the structure, which DFT may not use (6 atoms): 10 s on 4 vCPUs (AMD EPYC).", "The learned potential PET-OMat, screening and relaxations of candidate slabs, 3 runs (at most 96 atoms): from 28 s (1 face) to 1.7 min (12 faces) on 16 vCPUs (Intel Xeon), summing to 2.7 min.", "r²SCAN relaxation in a fixed cell, 3 runs (spin-polarised, cell with vacuum): from 84 s (12 atoms, 144 k-points, 4 steps) to 5.8 min (24 atoms, 48 k-points, 4 steps) on 16 vCPUs, summing to 10 min.", "r²SCAN single point, 6 runs (spin-polarised): from 9 s (6 atoms, 2,592 k-points) to 2.9 min (30 atoms, 91 k-points, cell with vacuum) on 16 vCPUs, summing to 7.2 min.", "Together these used 5.4 vCPU-hours.", "These runs were for 3 cuts of its faces together."]}}